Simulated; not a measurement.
{"formula": "Gd7RuI12", "space_group": "R-3", "property": "orbital make-up of the electronic states", "method": {"name": "r²SCAN+rVV10, with Löwdin's projections of the states", "program": "our DFT code", "known_error": "In our tests on 61 crystals, our DFT code and VASP agreed within 0.05 eV on a centre and 1 point on a share nine times in ten, but another choice of orbitals often changes a share by 10 to 60% of itself, and typically moves a centre by 0.1 eV, or by 0.3 for an early metal's d and 0.7 for a metal's p."}, "notes": ["Our DFT code projects the states on free atoms' orbitals, made orthogonal by Löwdin's method, and our own script averages over energy, so counts and shares are approximate.", "A shell's centre is the mean energy of the middle 80% of its filled states, over all its element's atoms, and its marks are the means around their 10% and 90% points. Its count includes its share of the bonds, so a formally empty shell has one too.", "r²SCAN puts Gd's filled 4f states about 3 eV too high, and its empty ones too low.", "Energies are from the valence-band top, and states are counted down to −12 eV, or −17 for Gd 5d and I 5p. A shell may have gaps between its marks, so its centre is a mean and needn't be a level. Weight in a distant band can pull a mark far out, and the centre too.", "The shares of the highest filled and the lowest empty state are means over any states that are degenerate with them. Those within 0.3 eV can differ, since a flatter band nearby can outweigh that state.", "The rest of the states lies in shells that aren't named, such as most elements' outer s, or in no orbital, as between the atoms. Most metals' empty p shells aren't projected on, so their neighbours' counts and shares take in part of that weight.", "The d shell of Gd is wide enough to take in part of the neighbours' states, so its weight in the filled states can be too high.", "These states are calculated without spin–orbit coupling, which would split Gd 4f and I 5p, and could mix or swap the make-up of the band edges.", "The remaining notes are on the crystal's structure and ground state.", "The ground state's band edges weren't searched for again with spin–orbit coupling, so its gap with that may be too wide. The ground state's two gaps alone don't show whether spin–orbit coupling has inverted the bands.", "Without a U, the gap in r²SCAN+rVV10 of a compound with moments on an open d shell can be several times too narrow.", "With spin–orbit coupling a gap in r²SCAN+rVV10 is usually too narrow, unless the bands are inverted, so it needn't be nearer the real one than the gap without.", "The magnetic orders were compared without spin–orbit coupling, which is strong on Ru, and can change which is lowest.", "r²SCAN+rVV10 can choose the wrong magnetic order, or give one to a crystal that really has none."], "values": {"filled_shells": {"Gd 5d": {"electrons_per_atom": 2.0, "centre_eV": null, "lower_mark_eV": null, "upper_mark_eV": -0.5}, "Gd 4f": {"electrons_per_atom": 7.1, "centre_eV": -6.31, "lower_mark_eV": -6.6, "upper_mark_eV": -6.2}, "Ru 4d": {"electrons_per_atom": 7.3, "centre_eV": -2.6, "lower_mark_eV": -3.1, "upper_mark_eV": -2.3}, "I 5p": {"electrons_per_atom": 5.3, "centre_eV": -4.42, "lower_mark_eV": -5.6, "upper_mark_eV": -3.3}}, "shares_within_0.3_eV_of_the_valence_band_top_percent": {"Gd 5d": 66, "Gd 4f": 10, "I 5p": 10, "Ru 4d": 1, "the rest": 12}, "shares_within_0.3_eV_of_the_conduction_band_bottom_percent": {"Gd 4f": 65, "Gd 5d": 27, "I 5p": 3, "Ru 4d": 1, "the rest": 5}, "shares_of_the_highest_filled_state_percent": {"Gd 5d": 50, "Gd 4f": 25, "I 5p": 8, "the rest": 17}, "shares_of_the_lowest_empty_state_percent": {"Gd 4f": 72, "Gd 5d": 21, "I 5p": 2, "Ru 4d": 1, "the rest": 3}}, "structure": {"cell": {"a": 15.578, "c": 10.533}, "sites": [["Gd", "3a", 0, 0, 0], ["Gd", "18f", 0.0441, 0.1574, 0.3491], ["Ru", "3b", 0, 0, 0.5], ["I", "18f", 0.0208, 0.5876, 0.1628], ["I", "18f", 0.0532, 0.1888, 0.8426]], "relaxed_in": "r²SCAN+rVV10", "starting_structure": "a calculated one from the Open Quantum Materials Database"}, "ground_state": {"method": "r²SCAN+rVV10", "program": "our DFT code", "energy_above_hull_meV_per_atom": 0, "magnetic_order": "antiferromagnetic"}, "notes_on_the_results": {"notes": ["Part of Gd 5d lies far down, among the s bands, which pull its lower mark down to −9.2 eV, and can pull its centre too, which comes out at −3.42 eV, so neither is given as a value."]}, "run_times": {"this_property": ["Our DFT code, r²SCAN+rVV10 single point with density of states, with its SCF unconverged (40 atoms, 36 k-points, 168-point k-mesh for the density of states, spin-polarised): 63 min on 16 vCPUs (AMD EPYC).", "Our DFT code, r²SCAN+rVV10 single point with density of states, out of memory (40 atoms, 36 k-points, 168-point k-mesh for the density of states, spin-polarised): 6 s on 32 vCPUs (AMD EPYC).", "Our DFT code, r²SCAN+rVV10 single point with density of states (40 atoms, 36 k-points, 168-point k-mesh for the density of states, spin-polarised): 52 min on 16 vCPUs (AMD EPYC).", "Together these used 31 vCPU-hours."]}}